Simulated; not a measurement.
{"formula": "NaTi2Cl6", "space_group": "C2/m", "property": "relaxed structure and formation energy", "method": {"name": "r²SCAN+U (U = 1.4 eV on Ti)", "program": "dft", "known_error": "On oxides and halides with a U in our tests, it missed measured formation enthalpies by 0.03 eV per atom and volumes by 1% on average. Its competing phases and elements may have used any of our builds. Put on one zero, their energies agreed within 0.13 meV per atom in nine of ten, but about one magnetic run in fifty ended in another state."}, "notes": ["A learned potential took the relaxation's first steps, and DFT finished it. No distortion of lower symmetry was looked for, except any that an order of spins or orbitals brings, so the crystal may be unstable against one.", "The hull is built from a list of measured and predicted phases of these elements, in the same method. Most of those were relaxed by a learned potential and then loosely by DFT, which in a few left the potential's cell as it was.", "The energies of the metals with a U, and of O₂, F₂ and Cl₂, each have a shift that is fitted to measured formation enthalpies.", "A label such as Cl1 counts that element's sites, in the structure's order.", "The formation energy is relative to bcc Na, Ti's fitted energy and Cl₂'s fitted energy.", "In our tests on five chlorides and bromides, the gap in r²SCAN with a U was up to 1.5 eV too narrow.", "r²SCAN+U can choose the wrong magnetic order, or give one to a crystal that really has none.", "With a U, an order of the d orbitals can distort a crystal far more than it really does."], "caution": "Some of these results are doubtful; see the notes after them.", "structure": {"cell": {"a": 6.411, "b": 10.788, "c": 6.236, "beta": 90.29}, "sites": [["Na", "2a", 0, 0, 0], ["Ti", "4h", 0, 0.3407, 0.5], ["Cl", "4i", 0.3585, 0, 0.741], ["Cl", "8j", 0.1734, 0.1746, 0.2795]], "relaxed_in": "r²SCAN+U (U = 1.4 eV on Ti)", "before_relaxation": {"source": "a calculated one from the Alexandria database", "space_group": "P-31m", "cell": {"a": 6.155, "c": 6.61}, "sites": [["Na", "1a", 0, 0, 0], ["Ti", "2d", "1/3", "2/3", 0.5], ["Cl", "6k", 0.3457, 0, 0.2823]]}}, "values": {"formation_energy_eV_per_atom": -1.941, "energy_above_hull_meV_per_atom": 0, "band_gap_eV": 0.59, "gap_is_direct": false, "least_direct_gap_eV": 0.61, "density_g_per_cm3": 2.55, "volume_Å3_per_atom": 23.96, "magnetic_order": "ferromagnetic", "kind_of_order_is_decided_in_this_method": false, "net_moment_μB_per_formula_unit": 3.0, "dimensions_of_bonding": 3, "is_polar": false, "nearest_neighbours_Å": {"Ti–Cl": 2.46, "Na–Cl": 2.79}, "neighbours": {"Na": "6 Cl (4 at 2.79 and 2 at 2.82 Å) [NaCl₆ octahedron, angles 85 to 95°]", "Ti": "6 Cl (2 at 2.46, 2 at 2.50 and 2 at 2.52 Å) [TiCl₆ octahedron, angles 83 to 94°]", "Cl1": "2 Ti at 2.46 Å (89° apart) and 1 Na at 2.82 Å", "Cl2": "2 Ti at 2.50 and 2.52 Å (97° apart) and 1 Na at 2.79 Å"}, "shortest_distances_of_other_pairs_Å": {"Ti–Ti": 3.44}, "lowest_mixture_of_other_formulas": [{"formula": "TiCl3", "space_group": "P-1", "share_of_atoms": 0.444, "formation_energy_eV_per_atom": -1.892, "structure_is_from": "the Materials Project"}, {"formula": "TiCl2", "space_group": "P-3m1", "share_of_atoms": 0.333, "formation_energy_eV_per_atom": -1.872, "structure_is_from": "the Materials Project"}, {"formula": "NaCl", "space_group": "Fm-3m", "share_of_atoms": 0.222, "formation_energy_eV_per_atom": -2.086, "structure_is_from": "the Materials Project"}], "energy_above_that_mixture_meV_per_atom": -13}, "notes_on_the_results": {"notes": ["The crystal's relaxation began in space group P-31m with 9 atoms in the primitive cell, and didn't keep that symmetry.", "Through its 6 Cl, Na shares corners with 12 Ti. Through its 6 Cl, Ti shares edges with 3 Ti, and corners with 6 Na.", "No other structure of this formula was found to lie lower.", "The relaxed crystal is itself among the listed phases, one from our own calculations.", "The magnetic order is undecided, since the lowest states are too close to rank with confidence.", "Occupations of the d shells' natural orbitals, out of 1 for each spin, with U = 1.4 eV on Ti: Ti, majority 0.99, 0.56, 0.20, 0.17, 0.07 and minority 0.17 × 2, 0.06, 0.05 × 2.", "The electrons with a U may settle in several states, and this is the lowest that a search found in this cell. The orbitals with a U have less symmetry than the starting structure, and the atoms were free to follow.", "The band gap is indirect, from the zone-boundary point k = (0.5, 0.5, 0) to the zone-boundary point k = (0, 0, 0.5). Both edges of the gap belong to the majority spin. The least direct gap within one spin lies at the zone-boundary point k = (0, 0, 0.5). Here k is in the reciprocal axes of the conventional cell."]}, "run_times": {"relaxation_and_ground_state": ["The learned potential PET-MAD, first guess at the structure, which DFT may not use (9 atoms): 11 s on 4 vCPUs (Intel Xeon).", "r²SCAN+U single point, 4 runs (9 atoms, spin-polarised): from 15 s to 2.3 min (both of those: 4×4×4 k-mesh) on 4 vCPUs (Intel Xeon), summing to 3.6 min.", "r²SCAN+U search for the lowest filling of the orbitals, 3 runs (9 atoms, spin-polarised, light settings): from 8 s (12 k-points) to 84 s (20 k-points) on 4 vCPUs, summing to 2.5 min.", "r²SCAN+U single point, 26 runs: from 6 s (9 atoms, 3×3×3 k-mesh, spin-polarised, light settings) to 4.1 min (36 atoms, 72 k-points, spin-polarised) on 4 vCPUs, summing to 17 min.", "r²SCAN+U relaxation, 5 runs (9 atoms, spin-polarised): from 22 s (96 k-points, 5 steps) to 64 s (288 k-points, 2 steps) on 4 vCPUs, summing to 3.6 min.", "r²SCAN+U relaxation (18 atoms, 144 k-points, spin-polarised, 2 steps): 24 s on 16 vCPUs (AMD EPYC).", "r²SCAN+U single point with band energies, 2 runs (9 atoms, 288 k-points, spin-polarised): 49 s (bands at 76 k-points) and 89 s (bands at 182 k-points) on 4 vCPUs (Intel Xeon 6975P-C).", "Together these used 2.1 vCPU-hours."]}}